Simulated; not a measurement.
{"formula": "SrHgAs2O7", "space_group": "P-1", "property": "elastic stiffness", "method": {"name": "r²SCAN, from the stresses under strains of about 1% with the atoms relaxed, at 0 K", "program": "dft", "known_error": "In our tests of r²SCAN on semiconductors and insulators without moments, the bulk modulus was typically 6% from the measured one (167 crystals), and the shear modulus 4%, mostly too high (57)."}, "notes": ["The constants are the independent ones, in Voigt's notation, with x along a and y in the plane of a and b.", "The first three moduli are a polycrystal's, as Hill's means of Reuss's and Voigt's bounds, and they give the sound speeds and the Debye temperature. The hydrostatic bulk modulus is a single crystal's, in the limit of zero pressure. The minimum conductivity is Cahill's estimate of what vibrations alone would carry in the same solid fully disordered, at high temperature, and isn't the crystal's.", "An elastically stable crystal can still have unstable vibrations.", "The values leave out spin–orbit coupling.", "The remaining notes are on the crystal's structure and ground state.", "The gap in r²SCAN is typically 20 to 30% too narrow, by our tests."], "structure": {"cell": {"a": 5.822, "b": 7.292, "c": 7.545, "alpha": 101.49, "beta": 89.76, "gamma": 98.96}, "sites": [["Sr", "2i", 0.1826, 0.2719, 0.4383], ["Hg", "2i", 0.189, 0.1736, 0.9066], ["As", "2i", 0.2912, 0.6678, 0.8792], ["As", "2i", 0.3152, 0.7755, 0.3174], ["O", "2i", 0.0859, 0.8065, 0.8655], ["O", "2i", 0.1089, 0.9141, 0.3235], ["O", "2i", 0.2192, 0.4488, 0.7621], ["O", "2i", 0.2583, 0.6308, 0.4622], ["O", "2i", 0.2896, 0.6237, 0.1011], ["O", "2i", 0.4107, 0.1085, 0.6588], ["O", "2i", 0.4399, 0.2239, 0.153]], "relaxed_in": "r²SCAN", "starting_structure": "a calculated one from the Materials Project"}, "values": {"bulk_modulus_GPa": 71.1, "shear_modulus_GPa": 26.4, "young_modulus_GPa": 70.6, "poisson_ratio": 0.33, "elastically_stable": true, "elastic_constants_GPa": {"C11": 133, "C12": 44.5, "C13": 58.0, "C22": 109, "C23": 41.4, "C33": 126, "C44": 27.3, "C55": 17.9, "C66": 20.6, "C14": -1.9, "C15": -5.6, "C16": -0.6, "C24": 3.3, "C25": -5.0, "C26": -7.3, "C34": 7.3, "C35": -3.0, "C36": -0.5, "C45": -0.2, "C46": -1.9, "C56": -1.7}, "density_g_per_cm3": 5.89, "hydrostatic_bulk_modulus_GPa": 69.3, "bulk_modulus_bounds_GPa": [69.3, 72.8], "shear_modulus_bounds_GPa": [24.8, 28.1], "universal_anisotropy_index": 0.71, "bulk_over_shear_modulus": 2.69, "young_moduli_along_x_y_z_GPa": [97.4, 85.9, 93.7], "linear_compressibilities_along_x_y_z_per_TPa": [3.64, 6.46, 4.31], "longitudinal_sound_speed_km_per_s": 4.25, "transverse_sound_speed_km_per_s": 2.12, "mean_sound_speed_km_per_s": 2.38, "debye_temperature_K": 293, "minimum_lattice_thermal_conductivity_W_per_m_K": 0.81}, "ground_state": {"method": "r²SCAN", "program": "dft", "energy_above_hull_meV_per_atom": 0, "magnetic_order": "none"}, "run_times": {"this_property": ["r²SCAN relaxation in a fixed cell for the elastic constants, 13 runs (22 atoms, 64 k-points): from 18 s (2 steps) to 42 s (6 steps) on 16 vCPUs, summing to 6.5 min."]}}